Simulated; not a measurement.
{"formula": "MgZn2P2", "space_group": "P-3m1", "property": "large polarons", "method": {"name": "r²SCAN, by Fröhlich's model and Feynman's solution of it, from the band masses, the Born charges and the vibrations at Γ", "program": "dft", "known_error": "In our tests on six simple semiconductors and halides, the electrons' coupling lay within 20% of the value that follows from measurements in five (listed by Devreese, arXiv:cond-mat/0004497) and was half of it in CuCl (whose measured phonon we took from memory), and holes, edges of d or f bands and compounds of Pb, Bi or Po weren't tested."}, "notes": ["Masses are in electron masses, at the polar phonons' energy from each band edge, and α is the Fröhlich coupling. The model leaves out short-range forces, which can trap a carrier whatever its α.", "Here k is in the reciprocal vectors of the cell that is given."], "caution": "Some of these results are doubtful; see the notes after them.", "structure": {"cell": {"a": 3.922, "c": 6.484}, "sites": [["Mg", "1a", 0, 0, 0], ["Zn", "2d", "1/3", "2/3", 0.3675], ["P", "2d", "1/3", "2/3", 0.7562]], "relaxed_in": "r²SCAN", "starting_structure": "a calculated one, made by putting other elements into a structure from the Materials Project or the Crystallography Open Database and relaxing it with the learned potential PET-OMat"}, "values": {"electron_frohlich_coupling": 0.507, "electron_polaron_binding_meV": 20, "electron_polaron_mass_m_e": 0.25, "hole_frohlich_coupling": 0.847, "hole_polaron_binding_meV": 34, "hole_polaron_mass_m_e": 0.92, "mean_longitudinal_polar_phonon_meV": 39}, "ground_state": {"method": "r²SCAN", "program": "dft", "energy_above_hull_meV_per_atom": 0, "magnetic_order": "none"}, "notes_on_the_results": {"notes": ["ε∞ is 10.60 and ε₀ is 25.5, and 1/ε∞ − 1/ε₀, as a mean over directions, is 0.0550. The longitudinal polar modes that screen most lie between 28 and 43 meV.", "Electrons, at a point near k = (0.41, 0, 0.34): the conductivity mass is 0.23, and α uses ⟨√m⟩² = 0.24. Summed over the polar modes, α is 0.51, and with a mean phonon of 39 meV the length √(ħ/2mω) is 20.0 Å. The polaron is bound by 20.0 meV, and its mass is 0.25. By direction and band, the masses run from about 0.16 to 0.48 or more, so one mass stands for them only roughly.", "Holes, at Γ: the conductivity mass is 0.79, and α uses ⟨√m⟩² = 0.68, over 3 bands. Summed over the polar modes, α is 0.85, and with a mean phonon of 39 meV the length √(ħ/2mω) is 12.0 Å. The polaron is bound by 33.6 meV, and its mass is 0.92. By direction and band, the masses run from about 0.11 to 1.7 or more, so one mass stands for them only roughly.", "With so narrow a calculated gap, ε∞ and a light band's mass can be far off, and the polarons' values with them.", "The remaining notes are on the crystal's structure and ground state.", "At its size, the gap in r²SCAN is typically 20 to 40% too narrow, by our tests, and can be under half the real one."]}, "run_times": {"this_property": ["r²SCAN DFPT Γ-point phonons, permittivity and Born charges with their ground state (5 atoms, 240 k-points, 648-point k-mesh for the density and further k-points of its own for the field's response): 55 s on 4 vCPUs (Intel Xeon 6975P-C).", "r²SCAN single point with band energies, 3 runs (5 atoms, 144 k-points): from 4 s (bands at 1 k-point) to 11 s (bands at 197 k-points) on 4 vCPUs, summing to 23 s.", "Together these used 5.2 vCPU-minutes."]}}